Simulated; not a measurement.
{"formula": "Ca2(SO3)2·H2O", "space_group": "Pbcn", "property": "spin–orbit splittings at the band edges", "method": {"name": "r²SCAN with spin–orbit coupling", "program": "dft", "known_error": "In our tests on 11 semiconductors with no atom heavier than tellurium, r²SCAN's split-off energies were typically 5% under the measured ones (in Carrier and Wei, arXiv:cond-mat/0403409), while its gaps are usually too narrow, and its spin splittings have had only one test against measurement (Sakano et al., arXiv:1205.3005)."}, "notes": ["The bands, and so the gap, were made self-consistent with spin–orbit coupling, with no atom moved.", "The crystal has an inversion, which with time reversal keeps every level twofold, so no band's spins are split.", "Coordinates of k are in the reciprocal axes of the conventional cell.", "The remaining notes are on the crystal's structure and ground state.", "The gap in r²SCAN is typically 20 to 30% too narrow, by our tests."], "structure": {"cell": {"a": 10.741, "b": 6.376, "c": 9.866}, "sites": [["Ca", "8d", 0.1442, 0.0204, 0.1295], ["H", "8d", 0.0463, 0.3576, 0.309], ["S", "8d", 0.1302, 0.3347, 0.8818], ["O", "4c", 0, 0.2612, 0.25], ["O", "8d", 0.0506, 0.1377, 0.9022], ["O", "8d", 0.2105, 0.283, 0.7587], ["O", "8d", 0.2164, 0.327, 0.0043]], "relaxed_in": "r²SCAN", "starting_structure": "a measured one from the Crystallography Open Database"}, "values": {"r²SCAN_gap_without_the_coupling_eV": 5.66, "r²SCAN_gap_with_the_coupling_eV": 5.66, "valence_top_at": "near k = (0, 0, 0.33)", "conduction_bottom_at": "zone-boundary point k = (0, 0.5, 0)", "valence_spin_splitting_meV": 0, "valence_spin_splitting_coefficient_α_eV_Å": 0, "conduction_spin_splitting_meV": 0, "conduction_spin_splitting_coefficient_α_eV_Å": 0}, "ground_state": {"method": "r²SCAN", "program": "dft", "energy_above_hull_meV_per_atom": 62, "magnetic_order": "none"}, "notes_on_the_results": {"notes": ["Without the coupling, neither edge is a threefold level that lies clear of the other bands, so no split-off energy is given."]}, "run_times": {"this_property": ["r²SCAN+SOC single point with band energies (52 atoms, 16 k-points, with a search for the band edges over many further k-points): 43 s on 16 vCPUs (AMD EPYC)."]}}